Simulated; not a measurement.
{"formula": "MgAgSb", "space_group": "F-43m", "property": "effective masses", "method": {"name": "r²SCAN without spin–orbit coupling or phonons, as the bare bands' conductivity masses, averaged over each edge's carriers at 300 K", "program": "The DFT code and BoltzTraP2 26.3.1", "known_error": "In our tests against HSE06 with spin–orbit coupling, r²SCAN's mean masses were 8% off for the electrons of 12 semiconductors and 13% off for the holes of nine, which were mostly too light."}, "notes": ["The distance to the next band is the least at one k-point, among the states within 0.1 eV of the edge.", "Spin–orbit coupling on its heavy atoms can change the masses markedly.", "Spin–orbit coupling splits a degenerate valence top, and in our tests on nine cubic crystals made the holes' density-of-states mass 1.8 times lighter.", "The remaining notes are on the crystal's structure and ground state.", "A crystal with this formula and space group has been made, but this one began from another, predicted structure, and needn't have the same arrangement of atoms.", "With spin–orbit coupling a gap in r²SCAN is usually too narrow, so it needn't be nearer the real one than the gap without."], "caution": "Some of these results are doubtful; see the notes after them.", "values": {"electron_mass_mₑ": 0.23, "electron_density_of_states_mass_mₑ": 1.3, "effective_density_of_conduction_states_at_300_K_per_cm3": 3.8e+19, "conduction_bottom_at": "L", "distance_to_the_next_conduction_band_eV": 0.43, "hole_mass_mₑ": 0.28, "hole_density_of_states_mass_mₑ": 1.1, "effective_density_of_valence_states_at_300_K_per_cm3": 2.9e+19, "valence_top_at": "Γ", "distance_to_the_next_valence_band_eV": 0.0}, "structure": {"cell": {"a": 6.659}, "sites": [["Mg", "4a", 0, 0, 0], ["Ag", "4b", 0.5, 0.5, 0.5], ["Sb", "4c", 0.25, 0.25, 0.25]], "relaxed_in": "r²SCAN", "starting_structure": "a calculated one from the Open Quantum Materials Database"}, "ground_state": {"method": "r²SCAN", "program": "dft", "energy_above_hull_meV_per_atom": 35, "magnetic_order": "none"}, "notes_on_the_results": {"notes": ["Three bands meet at the valence top, to within 5 meV.", "HSE06 puts the conduction bottom at X, so the electrons' masses may differ from these.", "The remaining notes are on the crystal's structure and ground state.", "Another structure of this formula, one from the Materials Project in space group F-43m too but with its atoms arranged differently, lies 15 meV per atom below the crystal.", "Another structure of this formula, a measured one (COD 1543081) in space group I-4c2, lies 12 meV per atom below the crystal.", "Without spin–orbit coupling, a narrow gap in r²SCAN of a compound of Sb, Te, Hg or Tl can be too wide as well as too narrow."]}, "run_times": {"this_property": ["r²SCAN single point with band energies, 6 runs (3 atoms, 7×7×7 k-mesh): from 4 s (bands at 35 k-points) to 11 s (bands at 157 k-points) on 4 vCPUs (Intel Xeon), summing to 48 s.", "BoltzTraP2, band interpolation and Boltzmann transport (3 atoms, 5 bands, 643 irreducible k-points): 39 s on 4 vCPUs (AMD EPYC).", "Together these used 5.8 vCPU-minutes."]}}